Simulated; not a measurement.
{"film": "amorphous In–Ga–Zn oxide (In:Ga:Zn = 3:1:1)", "defect": "one added F", "series": "Added F atoms in amorphous In–Ga–Zn oxide (In:Ga:Zn = 3:1:1), from site to site", "method": "Plane-wave PAW DFT in our DFT code, at the one k-point (¼, ¼, ¼) and at the film's own fixed lattice. r²SCAN found the structures, with the middle of a smooth cutoff at 330 eV in the searches and then at 540 eV. HSE06, DD-PBE0 and HISS are single points at those structures, at 510 eV. DD-PBE0 has 1/ε∞ = 0.26 of exact exchange, by the film's calculated ε∞, and HISS is a double range-separated hybrid. An even number of electrons was relaxed without spin, and then tested for a lower magnetic state in r²SCAN, but not in the hybrids. \"HSE06, relaxed\" is no single point, but has each structure converged again in HSE06. At each charge DFT relaxed starting structures about the site. Where a first round of those gave a form of the wanted sort, with an even number of electrons, a learned potential proposed more. The lowest form of that sort was taken, which needn't be the lowest in the cell. Where hops were searched, it then settled, step by step, into any lower minimum that it reaches with its charge kept, either over less than 0.2 eV or, if that minimum is no hop away, by a way no higher than its lowest hop. The film wasn't annealed about it. Only the ion F⁻ was searched, between the film's atoms or in the place of an O that it pushes out. The first starts lay within about 3.5 Å of the chosen O, and were followed wherever they relaxed to. A formation energy has the Fermi level at the same method's conduction edge, counts F from ½F₂ at rest, and has Kumagai and Oba's correction for a charge's images. The edges are from a 2×2×2 mesh through Γ. Electrons that spread over more than a quarter of the atoms are the band's, and give no value. Atoms' charges and spins, lengths and harmonic wavenumbers are r²SCAN's, the last with all but the defect's own atoms held. A free energy adds the ideal gases, those atoms' modes and an O₂'s spin states, less the chosen O's three modes for each O of the film that those atoms include or replace, and no other change in the film's vibrations or edges. To see whether the glass itself had relaxed, each of r²SCAN's forms was undone and relaxed, which can miss a gain. A form one hop away wasn't, and may include one. It's the end of a hop that was recorded, and others may end lower. In, Ga and Zn count as bonded to O, F or N within 2.65, 2.35 and 2.5 Å, and to Cl within 0.35 more. Two anions are bonded within 2.1 Å, or 2.3 with Cl. A metal's count of O leaves out an added O₂. Its bond to O is broken or made if it passes that length by 0.15 Å on both sides. Coordinates are in Å from the middle of the defect's anions, or from the O that has most of a lone hole, as are a form's distances to the chosen site and to other forms. The film's change leaves out any atom that is added or taken out, with its bonds.", "film's_making": "The film is modelled by 8 cubic, periodic and stoichiometric cells of 168 atoms, with no surface and no hydrogen of their own. A learned potential cooled each from a melt, at 10 K/ps from 1,900 to 700 K, at no pressure. r²SCAN relaxed the cells to zero pressure, though a cube keeps a shear stress of about 1 GPa, and aged them: it put a vacancy (neutral, and +2) or a proton at each O, or a hydride beside each metal atom, relaxed, undid that and relaxed again, and kept any form that was over 0.04 eV lower with no O–O or metal–metal bond. A wider search can still find lower ones. A sputtered or ALD film isn't made so, and its structure may differ.", "known_errors": "At 30 sites of ten such defects in three compositions, r²SCAN's search was repeated with up to twice the starts and other random shakes. Of their 55 forms, 51 kept their energy within 0.05 eV. The other four differed by 0.3 to 0.5 eV (20 to 35% of r²SCAN's mean gap), two each way, so a search can miss a lower form. In cells four times as large, relaxed again in r²SCAN at the lower cutoff and with no new search, 55 formation energies moved by 0.13 eV, and 39 levels by 0.12 (root mean squares; both about 9% of that gap). Those of charged added O, of two holes and of two trapped electrons moved by up to 0.5. At the same structures, 16 r²SCAN levels differed in VASP by 0.04 eV, and 47 formation energies by 0.08 (root mean squares; 3 and 6% of that gap).", "lab_check": "No energy or level of this defect in an amorphous film was compared with a measurement, so those and their trends with composition are unchecked. In crystals, the enthalpies of making ZnF₂ and GaF₃ from their metals' oxides and F₂, with O₂ given off, were compared with measured ones, at 298 K and with r²SCAN's harmonic modes. HSE06's were 2.5% off (0.05 eV for each F; a root mean square), within our bar of 0.2 eV, r²SCAN's and DD-PBE0's 3%, and HISS's 6%. HSE06's gap of amorphous InGaZnO₄ is 21% under measured ones, and DD-PBE0's and HISS's are 8 to 9% over.", "cell": {"atoms": "In42 Ga14 Zn14 O98", "side_Å": 13.01, "film's_density_g/cm³": 6.27}, "site": "cell 1, site 95, an O that was chosen at random, apart from its cell's others", "cell's_gap_eV": {"r²SCAN": 1.2, "HSE06": 2.21, "DD-PBE0": 3.0, "HISS": 3.12, "HSE06, relaxed": 2.32}, "calculated_static_permittivity_in_the_correction": 13.9, "charges": [{"charge": "−1", "starting_structures": "54", "it_is": "a fluoride ion", "its_anions": [{"atom": "F", "its_metals_(and_how_many_O_each_has)": "In at 2.17 Å (4 O), In at 2.29 Å (5 O), In at 2.35 Å (5 O)", "Bader_charge_e": -0.81}], "from_the_chosen_site_Å": 4.53, "film's_change": {"furthest_move": "O by 1.64 Å", "move_over_0.5_Å": "2 O and 1 Zn", "bonds_broken": "2 In–O and 1 Zn–O", "bonds_made": "2 In–O and 1 Zn–O"}, "atoms_within_3.5_Å_xyz": "F 0.00 0.00 0.00; In -0.33 -0.51 -2.09; In 0.34 -0.84 2.10; In 0.82 2.02 0.87; O 2.11 0.34 1.37; O -0.47 1.07 2.42; O -2.18 0.22 -1.59; O 0.45 1.29 -2.47; O 0.97 -2.58 1.12; O 0.52 -2.37 -1.95; Zn -1.81 2.17 -1.34; O -0.46 3.14 -0.32; O -3.02 -0.12 1.02; O 2.86 -0.19 -1.58; Ga 3.28 -0.46 0.22; In -0.34 -3.34 -0.23", "its_own_atoms'_wavenumbers_cm⁻¹": [414, 205, 194], "formation_energy_eV": {"r²SCAN": -3.09, "HSE06": -3.11, "DD-PBE0": -3.49, "HISS": -3.92, "HSE06, relaxed": -3.13}, "of_which_the_images'_correction_in_r²SCAN_eV": 0.07, "to_add_for_a_free_energy_eV": {"against": "1 bar of F₂", "100 °C": 0.32}}], "notes": ["At charge −1, this is the form into which it settled while its hops were searched, 0.05 eV under the first search's lowest in r²SCAN."], "note_on_the_runs": "A run of rough relaxations has up to four, with the time of all and the steps of the longest.", "run_times": ["rough r²SCAN relaxations of a search, in our DFT code, 17 runs (168 to 169 atoms): 82 to 1,166 s each on 4 vCPUs (AMD EPYC, AMD EPYC 9755, Intel Xeon).", "relaxations with a learned potential, and not DFT (169 atoms): 7 s on one shared H100.", "r²SCAN relaxation and single point, in our DFT code, 2 runs (169 atoms): 172 to 539 s each on 8 vCPUs (AMD EPYC, Intel Xeon).", "single points in HSE06, DD-PBE0, HISS, with the search for lower states, in our DFT code, 2 runs (169 atoms): 43 to 44 s each on one H100.", "HSE06 relaxation and single point, in our DFT code, 2 runs (169 atoms): 23 to 28 s each on one H100.", "r²SCAN force constants by finite differences, in our DFT code, 3 runs (168 to 169 atoms): 185 to 466 s each on 8 vCPUs (AMD EPYC, AMD EPYC 9755).", "the molecule F₂ in each method, with its modes, in our DFT code (2 atoms): 148 s on 8 vCPUs (AMD EPYC).", "rough r²SCAN relaxations of a search, in our DFT code (168 atoms): 60 s on 8 vCPUs (AMD EPYC).", "r²SCAN relaxation and single point, in our DFT code (168 atoms): 18 s on one H200.", "single points in HSE06, DD-PBE0, HISS, with the search for lower states, in our DFT code (168 atoms): 39 s on one H200.", "HSE06 relaxation and single point, in our DFT code (168 atoms): 21 s on one H200.", "single points in r²SCAN, HSE06, DD-PBE0, HISS, with the search for lower states, in our DFT code (168 atoms): 128 s on one H200.", "single points in HSE06, with the search for lower states, in our DFT code (168 atoms): 41 s on one H200."]}